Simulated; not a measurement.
{"subject": "A step of wet etching: the Si–N bond of Si(NH₂)₃–NHSi(OH)₃, attacked in water by F⁻, with 3 further water molecules", "context": "The cluster is a free molecule that stands for one site of silicon nitride, with no lattice to hold it. The etchant is met in ammonium fluoride and buffered HF. Clusters and etchants are crossed systematically, so this needn't be a workable etch, and one step's rate isn't a film's etch rate.", "cluster_smiles": "N[Si:1](N)(N)[NH:2][Si](O)(O)O", "etchant_smiles": "[F-:3]", "numbered_atoms": "1 is the centre, 2 leaves it, and 3 or an atom like it attacks. Protons on N, O, S and halogens are free to move, so the names are of the starting forms.", "total_charge": -1, "method": {"search": "A learned potential (OrbMol-v2), with a correction for the solvent that we fitted to DFT, searched at random for the complexes, intermediates and saddles, with protons passing directly or by way of the other molecules. It kept only paths on which the named etchant breaks the named bond, though a water may bind the centre too, and which leave the cluster's other bonds whole. So an attack by another of the molecules, on another bond or on a capping group may be faster. Most of that search ran on a quicker network that we taught to copy the potential, which then refined the lowest. All structures are closed shells, so no path by way of radicals, or of the solid's own electrons and holes, was searched.", "structures_and_vibrations": "B3LYP-D4 in PySCF, in a C-PCM continuum of water with SMD's radii (but at least 2 Å for metals), then converged the lowest candidates, followed each saddle downhill to both its ends by relaxations in short steps, and gave the vibrations, by differences of its forces. Its basis is def2-SVP on H to F, and def2-TZVP on heavier atoms without the main groups' f functions, with diffuse functions on N, chalcogens and halogens. Every structure, vibration and energy here is from DFT or beyond. ", "energies": "Final energies are single points by PySCF, in the def2-TZVPD basis with density fitting, in SMD's continuum of water at 25 °C, with SMD18's radii for Br and I and at least 2 Å for each metal. Elements past Kr have def2's scalar-relativistic core potentials, and there is no other relativity, no spin–orbit coupling and no counterpoise correction. The second continuum is C-PCM, with 1.2 times the van der Waals radii (1.32 Å for H, and at least 2.4 Å for metals) and no surface tensions. The values in a vacuum are on the same structures. There most ions with two or more negative charges don't bind their last electrons, which only the basis holds in. CCSD(T) is a composite estimate of its basis limit in a vacuum, with ωB97M-V's solvation energy added: Hartree–Fock in quadruple zeta, MP2's correlation extrapolated from triple and quadruple zeta (both by PySCF), and Psi4's DLPNO-CCSD(T) less its local MP2 in triple zeta, with its normal cut-offs, but for a tight one on pairs and looser ones on triples. The bases are jun-cc-pV(n+d)Z for H, B to F and Al to Cl, cc-pwCVnZ for the d block, and aug-cc-pwCVnZ less its highest diffuse shell for the heavier p block, with core potentials from Cu on. The d block's outer cores and the heavier p block's d shells are correlated, and other cores are frozen. On 14 small reactions of ours, the local approximation was 0.014 eV (0.6% of their mean size) from canonical CCSD(T) on average, and at most 0.04 eV (3%), and bound every complex a little too weakly.", "charges_and_bond_orders": "Charges, Wiberg's bond orders (both in intrinsic atomic orbitals) and frontier levels are ωB97M-V's in SMD. Atoms are numbered by their lines in that point's own structure, and angles are in degrees.", "free_energies": "A free energy adds to each method's energy the zero-point and thermal terms of a rigid rotor and harmonic oscillator, with Grimme's free-rotor entropy for soft modes, at 1 mol/L. Each state is the lowest arrangement that was found for it, with no symmetry number or entropy of conformers, so values are for one bond. Changes of conformer and of hydrogen bonds, the moves of protons away from an intermediate's centre or within the reactants' and products' complexes, and a metal's uptake of water are all taken to be fast.", "barriers_and_rates": "The barrier is the largest rise in free energy along the path, from the separate reactants, their complex, or any intermediate that is reached before that rise's top. B3LYP-D4, with estimated thermal terms, judges which minima off the path are so reached. But where such a minimum seemed deep enough to raise the barrier, and its way in lay within about 30 kJ/mol of that top, ωB97M-V at 25 °C settles it for all methods. Every method's barrier is along the path that is lowest by ωB97M-V, which needn't be its own lowest. Rates are Eyring's, with no tunnelling or recrossing. The continuum is that of pure water at 25 °C at every temperature, which is a rough stand-in for a hot or concentrated bath, and its own entropy is counted in the energy. Bringing molecules together costs a gas's entropy here, so a barrier from the separate reactants probably grows too fast with temperature, by roughly 15 kJ/mol in 100 K, and these rates give no reliable activation energy."}, "known_errors": "These calculations missed their check against measurements, in every method. On 31 measured rates of molecules in water, ωB97M-V's barriers are 13 kJ/mol (17%) off on average, which is over a hundredfold in rate. It orders 49 of 53 clearly different pairs of molecules' rates rightly, but its differences are about as far off as the measured ones are large. Against 19 etch rates of Si, Ge and their compounds, each taken as one site's barrier, it's 27 kJ/mol (30%) off, and orders only 16 of 21 clear pairs rightly, so it doesn't predict selectivities. Its 22 activation energies are 30 kJ/mol (51%) too low on average. No molecule tested an oxidation, fluoride's attack on Si, or any bond of Si or Ge but Si–O, and nothing tested HfO₂, ZrO₂, a low-k film or any III–V compound but AlN. For Si–N bonds, ωB97M-V's barriers are 38 kJ/mol (40%) too low on average against six etch rates of silicon nitride, and they wrongly make it faster than silica in dilute HF. In our own tests, three new searches in place of the one, with an earlier and less thorough way of following them up, moved 102 barriers by 4 kJ/mol (6%) on average, 13 of them by over 10, and by at most 26. Converging and vibrating the structures again in a triple-zeta basis on every atom moved 21 smaller cases' barriers by 1.2 kJ/mol (1.4%) on average, and by at most 4. The forces leave out the grid's response. Adding it, on a finer grid, moved 34 structures' free energies by 0.3 kJ/mol on average (0.4% of a typical barrier), and by at most 3.", "separate_reactants": {"about": "The zero of every level is the cluster alone at 1 mol/L, and the etchant together with its waters at 1 mol/L, each in the continuum.", "cluster": {"centre": "Si2", "centre's_charge": 1.75, "centre's_neighbours": [{"atoms": "Si2–N5", "group": "NH(Si), which leaves", "length_ang": 1.739, "bond_order": 0.74, "charge": -1.22, "hydrogen_bonds_accepted": 0}, {"atoms": "Si2–N1", "group": "NH₂", "length_ang": 1.746, "bond_order": 0.73, "charge": -1.02, "hydrogen_bonds_accepted": 1, "angle_from_the_leaving_atom": 103}, {"atoms": "Si2–N3", "group": "NH₂", "length_ang": 1.714, "bond_order": 0.82, "charge": -1.06, "hydrogen_bonds_accepted": 0, "angle_from_the_leaving_atom": 120}, {"atoms": "Si2–N4", "group": "NH₂", "length_ang": 1.711, "bond_order": 0.84, "charge": -1.05, "hydrogen_bonds_accepted": 0, "angle_from_the_leaving_atom": 105}], "highest_filled_eV": -9.417, "lowest_empty_eV": 0.609}, "etchant_with_its_waters": {"molecules": "F⁻ + 3 H₂O", "highest_filled_eV": -11.043, "imaginary_modes_counted_as_real_per_cm": ["44i"]}}, "mechanism": "associative: the centre takes a new group, and the bond breaks afterwards", "lowest_path_found": [{"point": "the reactants' complex", "molecules": "Si₂H₁₀N₄O₃ + F⁻ + 3 H₂O", "free_energy_at_25_C_kJ_per_mol": {"ωB97M-V": 21.1, "PBE0-D3(BJ)": 15.1, "r²SCAN-D4": 11.8, "LC-ωPBE-D3(BJ)": 24.2, "ωB97M-V in C-PCM": 21.2}, "energy_without_thermal_terms_by_ωB97M-V_kJ_per_mol": -61.4, "centre": "Si2", "centre's_charge": 1.75, "centre's_neighbours": [{"atoms": "Si2–N5", "group": "NH(Si), which leaves", "length_ang": 1.724, "bond_order": 0.78, "charge": -1.21, "hydrogen_bonds_accepted": 0}, {"atoms": "Si2–N1", "group": "NH₂", "length_ang": 1.739, "bond_order": 0.76, "charge": -1.02, "hydrogen_bonds_accepted": 1, "angle_from_the_leaving_atom": 103}, {"atoms": "Si2–N3", "group": "NH₂", "length_ang": 1.732, "bond_order": 0.77, "charge": -1.02, "hydrogen_bonds_accepted": 1, "angle_from_the_leaving_atom": 114}, {"atoms": "Si2–N4", "group": "NH₂", "length_ang": 1.728, "bond_order": 0.8, "charge": -1.02, "hydrogen_bonds_accepted": 1, "angle_from_the_leaving_atom": 106}]}, {"point": "saddle 1", "what": "Between the two ends of its descents, Si2–F10 forms.", "unstable_mode_per_cm": "130i", "that_mode_mostly_changes": ["Si2–F10"], "free_energy_at_25_C_kJ_per_mol": {"ωB97M-V": 50.0, "PBE0-D3(BJ)": 52.2, "r²SCAN-D4": 42.8, "LC-ωPBE-D3(BJ)": 57.5, "ωB97M-V in C-PCM": 51.0}, "energy_without_thermal_terms_by_ωB97M-V_kJ_per_mol": -26.7, "centre": "Si2", "centre's_charge": 1.73, "centre's_neighbours": [{"atoms": "Si2–N5", "group": "NH(Si), which leaves", "length_ang": 1.746, "bond_order": 0.73, "charge": -1.21, "hydrogen_bonds_accepted": 0}, {"atoms": "Si2–N1", "group": "NH₂", "length_ang": 1.792, "bond_order": 0.68, "charge": -1.0, "hydrogen_bonds_accepted": 1, "angle_from_the_leaving_atom": 99}, {"atoms": "Si2–N3", "group": "NH₂", "length_ang": 1.724, "bond_order": 0.82, "charge": -1.04, "hydrogen_bonds_accepted": 0, "angle_from_the_leaving_atom": 118}, {"atoms": "Si2–N4", "group": "NH₂", "length_ang": 1.759, "bond_order": 0.72, "charge": -0.99, "hydrogen_bonds_accepted": 1, "angle_from_the_leaving_atom": 114}, {"atoms": "Si2–F10", "group": "F", "length_ang": 2.266, "bond_order": 0.18, "charge": -0.67, "hydrogen_bonds_accepted": 2, "angle_from_the_leaving_atom": 81}]}, {"point": "intermediate 1", "what": "an adduct", "molecules": "Si₂H₁₀N₄O₃F⁻ + 3 H₂O", "free_energy_at_25_C_kJ_per_mol": {"ωB97M-V": 41.5, "PBE0-D3(BJ)": 38.5, "r²SCAN-D4": 29.4, "LC-ωPBE-D3(BJ)": 46.9, "ωB97M-V in C-PCM": 41.8}, "energy_without_thermal_terms_by_ωB97M-V_kJ_per_mol": -42.6, "centre": "Si2", "centre's_charge": 1.73, "centre's_neighbours": [{"atoms": "Si2–N5", "group": "NH(Si), which leaves", "length_ang": 1.776, "bond_order": 0.69, "charge": -1.2, "hydrogen_bonds_accepted": 1}, {"atoms": "Si2–N1", "group": "NH₂", "length_ang": 1.858, "bond_order": 0.58, "charge": -0.97, "hydrogen_bonds_accepted": 1, "angle_from_the_leaving_atom": 93}, {"atoms": "Si2–N3", "group": "NH₂", "length_ang": 1.764, "bond_order": 0.74, "charge": -1.0, "hydrogen_bonds_accepted": 1, "angle_from_the_leaving_atom": 116}, {"atoms": "Si2–N4", "group": "NH₂", "length_ang": 1.773, "bond_order": 0.72, "charge": -0.99, "hydrogen_bonds_accepted": 1, "angle_from_the_leaving_atom": 117}, {"atoms": "Si2–F10", "group": "F", "length_ang": 1.825, "bond_order": 0.4, "charge": -0.65, "hydrogen_bonds_accepted": 1, "angle_from_the_leaving_atom": 88}]}, {"point": "saddle 2", "what": "Between the two ends of its descents, H21 moves from O7 to N1.", "unstable_mode_per_cm": "393i", "that_mode_mostly_changes": ["N1–H21", "O7–H21"], "free_energy_at_25_C_kJ_per_mol": {"ωB97M-V": 39.3, "PBE0-D3(BJ)": 34.6, "r²SCAN-D4": 24.7, "LC-ωPBE-D3(BJ)": 43.4, "ωB97M-V in C-PCM": 41.2}, "energy_without_thermal_terms_by_ωB97M-V_kJ_per_mol": -41.2, "note": "By ωB97M-V, with the thermal terms, it lies under a neighbouring minimum, and so is no barrier from that side.", "centre": "Si2", "centre's_charge": 1.73, "centre's_neighbours": [{"atoms": "Si2–N5", "group": "NH(Si), which leaves", "length_ang": 1.773, "bond_order": 0.7, "charge": -1.2, "hydrogen_bonds_accepted": 1}, {"atoms": "Si2–N1", "group": "NH₂", "length_ang": 1.874, "bond_order": 0.56, "charge": -0.94, "hydrogen_bonds_accepted": 1, "angle_from_the_leaving_atom": 92}, {"atoms": "Si2–N3", "group": "NH₂", "length_ang": 1.762, "bond_order": 0.74, "charge": -1.0, "hydrogen_bonds_accepted": 1, "angle_from_the_leaving_atom": 117}, {"atoms": "Si2–N4", "group": "NH₂", "length_ang": 1.772, "bond_order": 0.72, "charge": -0.99, "hydrogen_bonds_accepted": 1, "angle_from_the_leaving_atom": 117}, {"atoms": "Si2–F10", "group": "F", "length_ang": 1.813, "bond_order": 0.4, "charge": -0.65, "hydrogen_bonds_accepted": 1, "angle_from_the_leaving_atom": 88}], "other_changing_bonds": [{"atoms": "N1–H21", "length_ang": 1.42, "bond_order": 0.33}, {"atoms": "O7–H21", "length_ang": 1.118, "bond_order": 0.52}]}, {"point": "intermediate 2", "what": "an adduct", "molecules": "Si₂H₁₀N₄O₃F⁻ + 3 H₂O", "free_energy_at_25_C_kJ_per_mol": {"ωB97M-V": 7.2, "PBE0-D3(BJ)": 6.1, "r²SCAN-D4": -3.5, "LC-ωPBE-D3(BJ)": 12.1, "ωB97M-V in C-PCM": 5.9}, "energy_without_thermal_terms_by_ωB97M-V_kJ_per_mol": -76.5, "centre": "Si2", "centre's_charge": 1.76, "centre's_neighbours": [{"atoms": "Si2–N5", "group": "NH(Si), which leaves", "length_ang": 1.754, "bond_order": 0.73, "charge": -1.22, "hydrogen_bonds_accepted": 0}, {"atoms": "Si2–N1", "group": "NH₂", "length_ang": 1.733, "bond_order": 0.8, "charge": -1.05, "hydrogen_bonds_accepted": 0, "angle_from_the_leaving_atom": 122}, {"atoms": "Si2–N3", "group": "NH₃", "length_ang": 2.002, "bond_order": 0.41, "charge": -0.78, "hydrogen_bonds_accepted": 0, "angle_from_the_leaving_atom": 89}, {"atoms": "Si2–N4", "group": "NH₂", "length_ang": 1.767, "bond_order": 0.71, "charge": -1.01, "hydrogen_bonds_accepted": 1, "angle_from_the_leaving_atom": 116}, {"atoms": "Si2–F10", "group": "F", "length_ang": 1.737, "bond_order": 0.47, "charge": -0.67, "hydrogen_bonds_accepted": 0, "angle_from_the_leaving_atom": 92}], "imaginary_modes_counted_as_real_per_cm": ["14i"]}, {"point": "saddle 3", "what": "Between the two ends of its descents, H20 moves from O11 to N5.", "unstable_mode_per_cm": "802i", "that_mode_mostly_changes": ["O11–H20", "N5–H20"], "free_energy_at_25_C_kJ_per_mol": {"ωB97M-V": 47.9, "PBE0-D3(BJ)": 40.6, "r²SCAN-D4": 27.2, "LC-ωPBE-D3(BJ)": 48.6, "ωB97M-V in C-PCM": 54.0}, "energy_without_thermal_terms_by_ωB97M-V_kJ_per_mol": -36.9, "centre": "Si2", "centre's_charge": 1.77, "centre's_neighbours": [{"atoms": "Si2–N5", "group": "NH₂(Si), which leaves", "length_ang": 1.82, "bond_order": 0.6, "charge": -1.07, "hydrogen_bonds_accepted": 0}, {"atoms": "Si2–N1", "group": "NH₂", "length_ang": 1.746, "bond_order": 0.75, "charge": -1.02, "hydrogen_bonds_accepted": 1, "angle_from_the_leaving_atom": 113}, {"atoms": "Si2–N3", "group": "NH₃", "length_ang": 2.002, "bond_order": 0.41, "charge": -0.77, "hydrogen_bonds_accepted": 0, "angle_from_the_leaving_atom": 87}, {"atoms": "Si2–N4", "group": "NH₂", "length_ang": 1.712, "bond_order": 0.85, "charge": -1.03, "hydrogen_bonds_accepted": 0, "angle_from_the_leaving_atom": 118}, {"atoms": "Si2–F10", "group": "F", "length_ang": 1.711, "bond_order": 0.49, "charge": -0.66, "hydrogen_bonds_accepted": 0, "angle_from_the_leaving_atom": 92}], "other_changing_bonds": [{"atoms": "N5–H20", "length_ang": 1.218, "bond_order": 0.5}, {"atoms": "O11–H20", "length_ang": 1.313, "bond_order": 0.35}]}, {"point": "intermediate 3", "what": "an adduct", "molecules": "Si₂H₁₀N₄O₃F⁻ + 3 H₂O", "free_energy_at_25_C_kJ_per_mol": {"ωB97M-V": 34.8, "PBE0-D3(BJ)": 31.8, "r²SCAN-D4": 19.6, "LC-ωPBE-D3(BJ)": 38.4, "ωB97M-V in C-PCM": 44.0}, "energy_without_thermal_terms_by_ωB97M-V_kJ_per_mol": -60.9, "centre": "Si2", "centre's_charge": 1.78, "centre's_neighbours": [{"atoms": "Si2–N5", "group": "NH₂(Si), which leaves", "length_ang": 1.855, "bond_order": 0.55, "charge": -0.98, "hydrogen_bonds_accepted": 0}, {"atoms": "Si2–N1", "group": "NH₂", "length_ang": 1.71, "bond_order": 0.85, "charge": -1.03, "hydrogen_bonds_accepted": 0, "angle_from_the_leaving_atom": 117}, {"atoms": "Si2–N3", "group": "NH₃", "length_ang": 1.971, "bond_order": 0.44, "charge": -0.79, "hydrogen_bonds_accepted": 0, "angle_from_the_leaving_atom": 86}, {"atoms": "Si2–N4", "group": "NH₂", "length_ang": 1.738, "bond_order": 0.77, "charge": -1.02, "hydrogen_bonds_accepted": 1, "angle_from_the_leaving_atom": 112}, {"atoms": "Si2–F10", "group": "F", "length_ang": 1.71, "bond_order": 0.49, "charge": -0.66, "hydrogen_bonds_accepted": 0, "angle_from_the_leaving_atom": 90}]}, {"point": "saddle 4", "what": "Between the two ends of its descents, H23 moves from N1 to O9.", "unstable_mode_per_cm": "958i", "that_mode_mostly_changes": ["O9–H23", "N1–H23"], "free_energy_at_25_C_kJ_per_mol": {"ωB97M-V": 34.8, "PBE0-D3(BJ)": 27.5, "r²SCAN-D4": 16.0, "LC-ωPBE-D3(BJ)": 33.8, "ωB97M-V in C-PCM": 42.1}, "energy_without_thermal_terms_by_ωB97M-V_kJ_per_mol": -39.7, "note": "By ωB97M-V, with the thermal terms, it lies under a neighbouring minimum, and so is no barrier from that side.", "centre": "Si2", "centre's_charge": 1.78, "centre's_neighbours": [{"atoms": "Si2–N5", "group": "NH₂(Si), which leaves", "length_ang": 2.027, "bond_order": 0.41, "charge": -0.97, "hydrogen_bonds_accepted": 0}, {"atoms": "Si2–N1", "group": "NH₂", "length_ang": 1.82, "bond_order": 0.59, "charge": -0.9, "hydrogen_bonds_accepted": 1, "angle_from_the_leaving_atom": 87}, {"atoms": "Si2–N3", "group": "NH₂", "length_ang": 1.734, "bond_order": 0.77, "charge": -1.01, "hydrogen_bonds_accepted": 1, "angle_from_the_leaving_atom": 88}, {"atoms": "Si2–N4", "group": "NH₂", "length_ang": 1.716, "bond_order": 0.83, "charge": -1.04, "hydrogen_bonds_accepted": 0, "angle_from_the_leaving_atom": 88}, {"atoms": "Si2–F10", "group": "F", "length_ang": 1.717, "bond_order": 0.49, "charge": -0.66, "hydrogen_bonds_accepted": 0, "angle_from_the_leaving_atom": 179}], "other_changing_bonds": [{"atoms": "N1–H23", "length_ang": 1.28, "bond_order": 0.44}, {"atoms": "O9–H23", "length_ang": 1.228, "bond_order": 0.41}]}, {"point": "intermediate 4", "what": "an adduct", "molecules": "Si₂H₁₀N₄O₃F⁻ + 3 H₂O", "free_energy_at_25_C_kJ_per_mol": {"ωB97M-V": 23.1, "PBE0-D3(BJ)": 21.8, "r²SCAN-D4": 13.2, "LC-ωPBE-D3(BJ)": 26.5, "ωB97M-V in C-PCM": 26.3}, "energy_without_thermal_terms_by_ωB97M-V_kJ_per_mol": -57.1, "centre": "Si2", "centre's_charge": 1.77, "centre's_neighbours": [{"atoms": "Si2–N5", "group": "NH₂(Si), which leaves", "length_ang": 2.077, "bond_order": 0.37, "charge": -0.97, "hydrogen_bonds_accepted": 0}, {"atoms": "Si2–N1", "group": "NH₂", "length_ang": 1.773, "bond_order": 0.69, "charge": -1.01, "hydrogen_bonds_accepted": 1, "angle_from_the_leaving_atom": 87}, {"atoms": "Si2–N3", "group": "NH₂", "length_ang": 1.726, "bond_order": 0.81, "charge": -1.05, "hydrogen_bonds_accepted": 0, "angle_from_the_leaving_atom": 88}, {"atoms": "Si2–N4", "group": "NH₂", "length_ang": 1.744, "bond_order": 0.75, "charge": -1.01, "hydrogen_bonds_accepted": 1, "angle_from_the_leaving_atom": 88}, {"atoms": "Si2–F10", "group": "F", "length_ang": 1.718, "bond_order": 0.49, "charge": -0.66, "hydrogen_bonds_accepted": 0, "angle_from_the_leaving_atom": 179}]}, {"point": "saddle 5", "what": "Between the two ends of its descents, Si2–N5 breaks.", "unstable_mode_per_cm": "111i", "that_mode_mostly_changes": ["Si2–N5"], "free_energy_at_25_C_kJ_per_mol": {"ωB97M-V": 30.9, "PBE0-D3(BJ)": 31.6, "r²SCAN-D4": 22.4, "LC-ωPBE-D3(BJ)": 38.4, "ωB97M-V in C-PCM": 32.9}, "energy_without_thermal_terms_by_ωB97M-V_kJ_per_mol": -43.3, "centre": "Si2", "centre's_charge": 1.81, "centre's_neighbours": [{"atoms": "Si2–N5", "group": "NH₂(Si), which leaves", "length_ang": 2.524, "bond_order": 0.18, "charge": -1.01, "hydrogen_bonds_accepted": 0}, {"atoms": "Si2–N1", "group": "NH₂", "length_ang": 1.754, "bond_order": 0.72, "charge": -1.01, "hydrogen_bonds_accepted": 1, "angle_from_the_leaving_atom": 84}, {"atoms": "Si2–N3", "group": "NH₂", "length_ang": 1.706, "bond_order": 0.83, "charge": -1.05, "hydrogen_bonds_accepted": 0, "angle_from_the_leaving_atom": 80}, {"atoms": "Si2–N4", "group": "NH₂", "length_ang": 1.724, "bond_order": 0.78, "charge": -1.02, "hydrogen_bonds_accepted": 1, "angle_from_the_leaving_atom": 81}, {"atoms": "Si2–F10", "group": "F", "length_ang": 1.672, "bond_order": 0.54, "charge": -0.63, "hydrogen_bonds_accepted": 0, "angle_from_the_leaving_atom": 175}]}, {"point": "the products' complex", "molecules": "SiH₈N₃OF + SiH₄NO₃⁻ + 2 H₂O", "free_energy_at_25_C_kJ_per_mol": {"ωB97M-V": -33.2, "PBE0-D3(BJ)": -30.1, "r²SCAN-D4": -45.8, "LC-ωPBE-D3(BJ)": -26.2, "ωB97M-V in C-PCM": -28.2}, "energy_without_thermal_terms_by_ωB97M-V_kJ_per_mol": -110.4, "centre": "Si2", "centre's_charge": 1.8, "centre's_neighbours": [{"atoms": "Si2–N5", "group": "NH₂(Si), which leaves", "length_ang": 3.849, "bond_order": 0, "charge": -1.03, "hydrogen_bonds_accepted": 1}, {"atoms": "Si2–N1", "group": "NH₂", "length_ang": 1.717, "bond_order": 0.82, "charge": -1.05, "hydrogen_bonds_accepted": 0}, {"atoms": "Si2–N3", "group": "NH₂", "length_ang": 1.756, "bond_order": 0.72, "charge": -1.02, "hydrogen_bonds_accepted": 1}, {"atoms": "Si2–N4", "group": "NH₃", "length_ang": 2.012, "bond_order": 0.39, "charge": -0.77, "hydrogen_bonds_accepted": 0}, {"atoms": "Si2–F10", "group": "F", "length_ang": 1.742, "bond_order": 0.46, "charge": -0.63, "hydrogen_bonds_accepted": 1}, {"atoms": "Si2–O11", "group": "OH", "length_ang": 1.665, "bond_order": 0.72, "charge": -0.96, "hydrogen_bonds_accepted": 0}], "imaginary_modes_counted_as_real_per_cm": ["43i", "18i"]}], "barrier": {"at_25_C_kJ_per_mol": {"ωB97M-V": 50.0, "PBE0-D3(BJ)": 52.2, "r²SCAN-D4": 42.8, "LC-ωPBE-D3(BJ)": 57.5, "ωB97M-V in C-PCM": 54.0}, "range_over_the_methods_kJ_per_mol": 14.7, "that_range_as_percent_of_ωB97M-V's_barrier": 29, "by_ωB97M-V_it_runs": "from the separate reactants to saddle 1", "its_parts_by_ωB97M-V_kJ_per_mol": {"energy_in_a_vacuum": -83.8, "the_continuum": 57.1, "zero_point_energy": 14.4, "thermal_enthalpy": -5.5, "minus_T_times_entropy": 67.8}, "the_same_rise_by_the_structures'_B3LYP-D4_kJ_per_mol": 58.5}, "rates": [{"celsius": 25, "barrier_by_ωB97M-V_kJ_per_mol": 50.0, "log10_of_the_rate_per_second_with_1_mol_per_L_of_etchant": {"ωB97M-V": 4.0, "PBE0-D3(BJ)": 3.7, "r²SCAN-D4": 5.3, "LC-ωPBE-D3(BJ)": 2.7, "ωB97M-V in C-PCM": 3.3}, "log10_of_the_dilute_rate_constant_from_the_separate_reactants_by_ωB97M-V_L_per_mol_s": 4.0}, {"celsius": 80, "barrier_by_ωB97M-V_kJ_per_mol": 62.1, "log10_of_the_rate_per_second_with_1_mol_per_L_of_etchant": {"ωB97M-V": 3.7, "PBE0-D3(BJ)": 3.4, "r²SCAN-D4": 4.7, "LC-ωPBE-D3(BJ)": 2.6, "ωB97M-V in C-PCM": 2.9}}], "net_reaction": {"about": "That bond's reaction with the neutral reagent, between separate molecules in the continuum with no explicit water, each at 1 mol/L but for water, which is pure. Against eight measured equilibria, ωB97M-V's net reactions are 28 kJ/mol (109%) too favourable for the four in which HF replaces a borate's OH, and 6 (47%) off on average for the rest. Against the NBS tables (Wagman et al., J. Phys. Chem. Ref. Data 11, Suppl. 2, 1982), ωB97M-V in SMD hydrates a lone HF 14 kJ/mol (43%) too weakly, and a water 4 kJ/mol (16%) too strongly, which by itself makes the side with HF too high.", "smiles": "F + N[Si](N)(N)N[Si](O)(O)O >> N[Si](N)(N)F + N[Si](O)(O)O", "free_energy_at_25_C_kJ_per_mol": {"ωB97M-V": -85.6, "PBE0-D3(BJ)": -76.2, "r²SCAN-D4": -85.2, "LC-ωPBE-D3(BJ)": -79.8, "CCSD(T)": -83.1, "ωB97M-V in C-PCM": -86.9}, "energy_without_thermal_terms_by_ωB97M-V_kJ_per_mol": -63.8}, "other_saddles_or_held_points": {"about": "These are the structures' own B3LYP-D4 energies, with no thermal terms, above the reactants' complex. None is on the paths above.", "list": [{"between": ["the reactants' complex", "intermediate 2"], "is_a_saddle": true, "energy_kJ_per_mol": 53.0, "changing_bonds_ang": ["Si–F 2.45"]}, {"between": ["the reactants' complex", "intermediate 4"], "is_a_saddle": true, "energy_kJ_per_mol": 64.6, "changing_bonds_ang": ["Si–F 2.36"]}]}, "starts_in_the_search": 9974, "series": ["Si(NH₂)₃ bound to N, in which what changes is the group that leaves", "Si(NH₂)₃–NHSi(OH)₃ with each etchant"], "structures_ang": {"the separate cluster": ["N 1.763 0.544 -0.023", "Si 0.599 -0.499 -0.801", "N 1.104 -2.065 -0.318", "N 0.440 -0.569 -2.503", "N -0.921 0.136 -0.244", "Si -1.335 0.807 1.272", "O -2.406 -0.082 2.153", "O -2.198 2.204 1.144", "O 0.063 1.005 2.107", "H 2.720 0.196 0.034", "H 1.791 1.512 -0.347", "H 1.429 -2.224 0.634", "H 0.610 -2.883 -0.667", "H 1.165 -1.007 -3.067", "H -0.014 0.184 -3.014", "H -1.711 -0.051 -0.864", "H -2.151 -0.990 2.373", "H -1.815 2.913 0.607", "H 0.865 0.871 1.525"], "the reactants' complex": ["N -0.639 -1.070 2.226", "Si 0.384 0.005 1.320", "N 1.524 -0.963 0.447", "N 1.347 1.204 2.107", "N -0.726 0.871 0.324", "Si -2.135 0.311 -0.479", "O -2.289 -1.276 -0.038", "O -3.484 1.179 -0.089", "O -2.093 0.459 -2.095", "F -0.037 -0.445 -3.222", "O 2.259 2.725 -0.237", "O -0.337 -2.658 -1.779", "O 2.080 0.470 -1.941", "H -1.291 -0.655 2.894", "H -0.194 -1.880 2.659", "H 1.158 -1.805 0.000", "H 2.401 -1.191 0.918", "H 2.179 0.887 2.606", "H -0.401 1.794 0.030", "H 1.291 0.192 -2.475", "H -1.267 0.111 -2.574", "H -3.684 1.289 0.852", "H -1.826 -1.464 0.823", "H 0.857 1.885 2.688", "H 1.999 2.263 0.594", "H -1.042 -2.355 -1.176", "H 2.171 2.031 -0.927", "H -0.172 -1.871 -2.357", "H 1.968 -0.045 -1.101"], "saddle 1": ["N 0.733 -0.896 2.139", "Si -0.214 -0.846 0.618", "N -1.297 -2.171 0.823", "N 1.133 -1.005 -0.502", "N -0.861 0.771 0.740", "Si -0.139 2.196 1.346", "O 1.027 1.738 2.405", "O 0.475 3.177 0.175", "O -1.226 3.222 2.052", "F -1.338 -0.767 -1.348", "O 1.877 1.471 -1.413", "O -0.526 1.168 -2.937", "O -1.154 -2.976 -2.705", "H 0.181 -1.122 2.968", "H 1.532 -1.532 2.137", "H -2.122 -2.253 0.238", "H -1.468 -2.514 1.765", "H 0.886 -1.402 -1.407", "H 1.932 -1.524 -0.135", "H -1.604 0.935 0.062", "H 1.085 0.718 2.419", "H 1.059 2.684 -0.453", "H -1.747 2.865 2.786", "H 2.824 1.498 -1.611", "H 1.687 0.549 -1.038", "H 0.351 1.387 -2.565", "H -0.850 0.441 -2.344", "H -1.007 -3.672 -2.048", "H -1.230 -2.139 -2.169"], "intermediate 1": ["N 0.661 -1.710 1.018", "Si -0.255 -0.964 -0.415", "N -1.450 -2.259 -0.484", "N 1.218 -0.865 -1.398", "N -0.711 0.485 0.505", "Si 0.205 1.416 1.615", "O 1.308 0.425 2.296", "O 0.905 2.738 0.919", "O -0.741 2.162 2.755", "F -1.133 -0.237 -1.841", "O -0.286 2.168 -2.777", "O -2.987 -1.153 1.637", "O 2.107 1.734 -1.315", "H 0.036 -2.166 1.687", "H 1.349 -2.417 0.754", "H -1.162 -3.178 -0.152", "H -1.998 -2.356 -1.337", "H 1.075 -0.915 -2.406", "H 1.981 -1.492 -1.148", "H -1.369 1.063 -0.019", "H 1.193 -0.526 1.837", "H 1.424 2.503 0.112", "H -1.254 1.581 3.335", "H 0.605 2.190 -2.372", "H -0.646 1.309 -2.465", "H -2.385 -0.384 1.625", "H -2.597 -1.682 0.892", "H 1.859 0.752 -1.317", "H 3.048 1.779 -1.542"], "saddle 2": ["N 0.658 -1.690 1.031", "Si -0.263 -0.953 -0.425", "N -1.441 -2.263 -0.473", "N 1.216 -0.865 -1.398", "N -0.711 0.496 0.494", "Si 0.212 1.406 1.622", "O 1.290 0.396 2.292", "O 0.915 2.733 0.932", "O -0.747 2.156 2.753", "F -1.138 -0.246 -1.847", "O -0.289 2.172 -2.775", "O -2.979 -1.137 1.642", "O 2.107 1.737 -1.318", "H 0.034 -2.175 1.679", "H 1.376 -2.370 0.774", "H -1.145 -3.175 -0.131", "H -1.989 -2.374 -1.324", "H 1.079 -0.914 -2.406", "H 1.977 -1.494 -1.145", "H -1.360 1.083 -0.031", "H 1.139 -0.592 1.792", "H 1.430 2.501 0.123", "H -1.256 1.574 3.334", "H 0.601 2.189 -2.368", "H -0.651 1.313 -2.469", "H -2.377 -0.369 1.613", "H -2.595 -1.677 0.902", "H 1.860 0.756 -1.318", "H 3.045 1.783 -1.555"], "intermediate 2": ["N -0.882 -0.829 -3.176", "Si -0.894 -0.919 -1.445", "N -0.257 0.978 -1.393", "N -2.301 -0.423 -0.499", "N 0.526 -1.402 -0.536", "Si 1.288 -0.801 0.890", "O 0.672 -1.542 2.250", "O 2.849 -1.395 0.950", "O 1.196 0.794 0.971", "F -1.489 -2.549 -1.523", "O -1.911 -0.513 2.281", "O 3.011 2.276 -0.229", "O -0.567 1.935 2.511", "H -1.031 -1.663 -3.735", "H -0.421 -0.097 -3.706", "H -0.978 1.680 -1.577", "H 0.488 1.138 -2.076", "H -2.635 0.535 -0.604", "H -3.103 -1.046 -0.587", "H 0.647 -2.414 -0.606", "H -0.277 -1.306 2.381", "H 3.415 -1.157 0.202", "H 0.172 1.163 -0.463", "H -2.050 -0.503 1.290", "H -1.558 0.386 2.473", "H 3.749 2.364 0.390", "H 2.338 1.702 0.251", "H 0.158 1.511 1.943", "H -0.155 2.097 3.372"], "saddle 3": ["N 2.462 -0.789 -1.233", "Si 1.745 0.405 -0.179", "N 0.376 0.760 -1.595", "N 2.038 2.090 -0.101", "N 0.395 -0.274 0.835", "Si -0.320 -1.903 0.476", "O -1.124 -2.440 1.714", "O 0.949 -2.859 0.008", "O -1.183 -1.656 -0.922", "F 2.897 0.080 1.044", "O -1.579 1.296 1.023", "O -2.426 -0.439 2.996", "O -3.177 0.194 -0.707", "H 3.434 -1.031 -1.047", "H 2.306 -0.755 -2.239", "H -0.327 1.435 -1.279", "H -0.143 -0.095 -1.833", "H 2.746 2.478 0.515", "H 1.603 2.793 -0.688", "H -0.524 0.523 0.909", "H 0.783 1.132 -2.458", "H 1.592 -2.340 -0.539", "H -1.971 -1.057 -0.869", "H -1.313 2.226 1.015", "H -2.601 0.739 -0.075", "H -1.968 -1.213 2.564", "H -2.194 0.310 2.397", "H -3.213 0.704 -1.530", "H 0.738 -0.316 1.800"], "intermediate 3": ["N -1.522 -2.033 1.939", "Si -1.616 -0.525 1.138", "N 0.134 -0.010 1.884", "N -2.273 0.992 1.676", "N -0.806 -0.389 -0.525", "Si -0.335 1.327 -1.157", "O 0.004 1.189 -2.697", "O 0.785 1.797 -0.121", "O -1.783 2.135 -0.946", "F -3.090 -0.939 0.377", "O 1.773 -1.790 -0.130", "O 2.438 0.700 -3.422", "O 3.040 0.555 -0.686", "H -2.274 -2.714 1.889", "H -0.795 -2.298 2.596", "H 0.094 0.258 2.871", "H 0.829 -0.758 1.803", "H -3.285 1.058 1.755", "H -1.828 1.523 2.421", "H -1.418 -0.828 -1.220", "H 1.467 0.878 -3.152", "H 0.502 0.797 1.324", "H -2.099 2.012 -0.021", "H 0.062 -0.958 -0.523", "H 2.034 -2.462 -0.776", "H 2.428 -0.170 -3.849", "H 2.322 -0.991 -0.350", "H 3.003 0.570 -1.670", "H 2.211 1.076 -0.430"], "saddle 4": ["N 2.357 0.835 -1.123", "Si 1.739 0.482 0.553", "N 0.943 -1.046 0.753", "N 1.843 1.736 1.719", "N -0.032 1.261 -0.050", "Si -0.846 0.556 -1.533", "O -1.642 -0.732 -1.056", "O -1.852 1.760 -2.103", "O 0.372 0.402 -2.573", "F 3.249 -0.170 1.047", "O -0.881 -3.179 -1.666", "O -0.899 -0.752 2.953", "O -3.041 -0.669 1.153", "H 3.205 0.308 -1.342", "H -1.703 -0.737 2.384", "H 0.107 -1.266 0.211", "H 1.530 -1.871 0.856", "H 1.090 2.375 1.954", "H 2.587 1.743 2.410", "H 0.112 2.267 -0.190", "H 2.595 1.824 -1.244", "H -2.743 1.784 -1.725", "H 1.416 0.586 -1.954", "H -3.597 -1.462 1.157", "H -1.371 -3.427 -2.463", "H -1.175 -2.238 -1.464", "H -0.169 -0.864 2.298", "H -2.523 -0.710 0.285", "H -0.670 1.202 0.752"], "intermediate 4": ["N 2.323 1.282 -0.834", "Si 1.560 0.791 0.689", "N 1.204 1.998 1.870", "N 0.992 -0.852 0.834", "N -0.259 1.252 -0.201", "Si -0.785 0.355 -1.683", "O -1.426 -1.019 -1.240", "O -1.817 1.346 -2.522", "O 0.568 0.289 -2.605", "F 3.053 0.395 1.440", "O -0.246 -3.358 -1.629", "O -1.071 -0.882 2.817", "O -3.033 -1.170 0.832", "H 3.336 1.163 -0.838", "H -1.814 -1.002 2.182", "H 0.283 2.398 2.015", "H 1.772 2.054 2.711", "H 0.296 -1.220 0.187", "H 1.696 -1.560 1.028", "H -0.240 2.260 -0.387", "H 2.135 2.249 -1.107", "H -2.757 1.280 -2.297", "H 1.383 0.570 -2.072", "H -3.440 -2.048 0.804", "H 0.649 -3.254 -1.275", "H -0.676 -2.462 -1.492", "H -0.277 -0.860 2.225", "H -2.435 -1.129 0.021", "H -0.973 1.135 0.526"], "saddle 5": ["N 2.426 0.793 -0.688", "Si 1.701 0.537 0.888", "N 1.347 1.918 1.825", "N 0.789 -0.916 1.054", "N -0.418 1.293 -0.255", "Si -0.861 0.314 -1.648", "O -1.358 -1.108 -1.151", "O -2.062 1.017 -2.565", "O 0.506 0.339 -2.574", "F 3.027 0.034 1.774", "O 0.008 -3.313 -1.631", "O -1.437 -0.545 2.820", "O -3.161 -1.284 0.735", "H 3.268 0.232 -0.839", "H -0.593 -0.639 2.313", "H 2.042 2.260 2.484", "H 0.657 2.622 1.591", "H 0.101 -1.166 0.341", "H 1.320 -1.739 1.336", "H -0.225 2.272 -0.478", "H 2.675 1.766 -0.874", "H -1.843 1.853 -3.003", "H 1.313 0.455 -1.982", "H -3.855 -0.643 0.520", "H 0.849 -3.192 -1.168", "H -0.499 -2.463 -1.457", "H -2.119 -0.780 2.151", "H -2.487 -1.203 -0.016", "H -1.111 1.286 0.496"], "the products' complex": ["N -3.785 -0.670 -0.976", "Si -2.296 0.116 -0.637", "N -1.189 0.743 -1.848", "N -3.279 1.871 -0.670", "N 0.706 -0.076 1.764", "Si 1.730 -0.129 0.340", "O 1.276 -1.533 -0.435", "O 1.275 1.176 -0.575", "O 3.296 -0.123 0.600", "F -1.450 -1.407 -0.646", "O -1.882 0.487 0.933", "O 4.919 -1.572 -0.867", "O 4.228 -0.630 2.999", "H 0.309 -1.614 -0.567", "H -3.851 -1.681 -1.042", "H -0.818 0.049 -2.496", "H -1.457 1.568 -2.382", "H -2.638 2.654 -0.510", "H -3.978 1.919 0.078", "H 0.769 -0.900 2.365", "H -3.770 2.062 -1.548", "H 0.379 1.103 -1.011", "H -4.688 -0.214 -1.048", "H 0.844 0.744 2.358", "H -0.981 0.183 1.242", "H 4.588 -2.480 -0.814", "H 4.272 -1.030 -0.313", "H 3.843 -0.426 2.087", "H 3.631 -0.191 3.621"]}, "run_times": ["search by a learned potential (OrbMol-v2) plus a model of solvation (29 atoms): 763 s on 32 vCPUs (AMD EPYC).", "convergence of saddles, with the descents to their ends, by B3LYP-D4 in C-PCM water, in PySCF, 7 runs (29 atoms): 490 to 1,073 s each on 8 vCPUs (AMD EPYC, Intel Xeon).", "relaxation of the lowest candidates by B3LYP-D4 in C-PCM water, in PySCF, 7 runs (19 to 29 atoms): 229 to 710 s each on 8 vCPUs (AMD EPYC, Intel Xeon).", "vibrations by B3LYP-D4 in C-PCM water, in PySCF, 11 runs (29 atoms): 487 to 1,480 s each on 32 vCPUs (AMD EPYC, Intel Xeon).", "search by a learned potential (OrbMol-v2) plus a model of solvation, 3 runs (10 to 19 atoms): 122 to 170 s each on 16 vCPUs (AMD EPYC, Intel Xeon).", "vibrations by B3LYP-D4 in C-PCM water, in PySCF (19 atoms): 311 s on 16 vCPUs (AMD EPYC).", "relaxation of the lowest candidates by B3LYP-D4 in C-PCM water, in PySCF, 4 runs (2 to 11 atoms): 12 to 149 s each on 4 vCPUs (AMD EPYC, Intel Xeon).", "vibrations by B3LYP-D4 in C-PCM water, in PySCF, 4 runs (2 to 11 atoms): 7 to 154 s each on 4 vCPUs (AMD EPYC, Intel Xeon).", "search by a learned potential (OrbMol-v2) plus a model of solvation, 2 runs (2 to 10 atoms): 11 to 237 s each on 4 vCPUs (AMD EPYC).", "def2-TZVPD single points in PySCF, in four functionals in SMD water, and in ωB97M-V also in C-PCM and a vacuum, 11 runs (29 atoms): 561 to 814 s each on 8 vCPUs (AMD EPYC).", "def2-TZVPD single points in PySCF, in four functionals in SMD water, and in ωB97M-V also in C-PCM and a vacuum, 5 runs (2 to 19 atoms): 11 to 401 s each on 4 vCPUs (AMD EPYC, Intel Xeon)."]}